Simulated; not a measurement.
{"formula": "RbGa(SeO4)2", "space_group": "P-3", "property": "orbital make-up of the electronic states", "method": {"name": "r²SCAN, with Löwdin's projections of the states", "program": "our DFT code", "known_error": "In our tests on 61 crystals, our DFT code and VASP agreed within 0.05 eV on a centre and 1 point on a share nine times in ten, but another choice of orbitals often changes a share by 10 to 60% of itself, and typically moves a centre by 0.1 eV, or by 0.3 for an early metal's d and 0.7 for a metal's p."}, "notes": ["Our DFT code projects the states on free atoms' orbitals, made orthogonal by Löwdin's method, and our own script averages over energy, so counts and shares are approximate.", "A shell's centre is the mean energy of the middle 80% of its filled states, over all its element's atoms, and its marks are the means around their 10% and 90% points. Its count includes its share of the bonds, so a formally empty shell has one too.", "What a shell has below the lowest energy that is counted, as in the 2s bands of N, O and F, is left out, so its count can be short.", "Energies are from the valence-band top, and states are counted down to −12 eV, or −17 for Rb 4p and Ga 4s. A shell may have gaps between its marks, so its centre is a mean and needn't be a level. Weight in a distant band can pull a mark far out, and the centre too.", "The shares of the highest filled and the lowest empty state are means over any states that are degenerate with them. Those within 0.3 eV can differ, since a flatter band nearby can outweigh that state.", "These states are calculated without spin–orbit coupling, which would split Rb 4p and Se 4p.", "The remaining notes are on the crystal's structure and ground state.", "The gap in r²SCAN is typically 20 to 30% too narrow, by our tests."], "caution": "Some of these results are doubtful; see the notes after them.", "structure": {"cell": {"a": 4.948, "c": 8.611}, "sites": [["Rb", "1a", 0, 0, 0], ["Ga", "1b", 0, 0, 0.5], ["Se", "2d", "1/3", "2/3", 0.3021], ["O", "2d", "1/3", "2/3", 0.1144], ["O", "6g", 0.0345, 0.3336, 0.3634]], "relaxed_in": "r²SCAN", "starting_structure": "a calculated one from the Alexandria database"}, "values": {"filled_shells": {"Rb 4p": {"electrons_per_atom": 6.0, "centre_eV": -7.64, "lower_mark_eV": -7.7, "upper_mark_eV": -7.6}, "Ga 4s": {"electrons_per_atom": 0.5, "centre_eV": -7.14, "lower_mark_eV": -10.3, "upper_mark_eV": -2.8}, "Ga 4p": {"electrons_per_atom": 0.8, "centre_eV": -5.22, "lower_mark_eV": -9.5, "upper_mark_eV": -2.0}, "Se 4p": {"electrons_per_atom": 1.4, "centre_eV": -5.17, "lower_mark_eV": -6.8, "upper_mark_eV": -2.8}, "O 2p": {"electrons_per_atom": 4.9, "centre_eV": -2.05, "lower_mark_eV": -6.2, "upper_mark_eV": -0.3}}, "shares_within_0.3_eV_of_the_valence_band_top_percent": {"O 2p": 98, "the rest": 2}, "shares_within_0.3_eV_of_the_conduction_band_bottom_percent": {"O 2p": 33, "Ga 4s": 15, "Se 4p": 1, "Ga 4p": 1, "the rest": 50}, "shares_of_the_highest_filled_state_percent": {"O 2p": 98, "the rest": 1}, "shares_of_the_lowest_empty_state_percent": {"O 2p": 30, "Ga 4s": 15, "the rest": 54}}, "ground_state": {"method": "r²SCAN", "program": "our DFT code", "energy_above_hull_meV_per_atom": 0, "magnetic_order": "none"}, "notes_on_the_results": {"notes": ["The highest energy at which Rb 4p holds most of the states is −7.57 eV, with no empty range between that and the next filled states.", "The rest of the states lies in shells that aren't named, such as most elements' outer s, or in no orbital, as between the atoms. At the conduction-band bottom it is so large that the named shells are a poor description. Most metals' empty p shells aren't projected on, so their neighbours' counts and shares take in part of that weight."]}, "run_times": {"this_property": ["Our DFT code, r²SCAN single point with density of states (12 atoms, 108 k-points, 1,183-point k-mesh for the density of states): 15 s on 16 vCPUs (AMD EPYC)."]}}